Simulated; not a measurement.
{"formula": "LiCu2BP2O8(OH)2", "space_group": "P2_12_12_1", "property": "magnetic ground state among collinear orders", "method": {"name": "r²SCAN+U (U = 3 eV on Cu)", "program": "dft", "known_error": "It can choose the wrong order, or give one to a crystal that really has none, and on three antiferromagnets of divalent Cu in our tests, r²SCAN with a U made the strongest coupling 1.3 to 1.9 times the measured one. Its competing phases and elements may have used any of our builds. Put on one zero, their energies agreed within 0.13 meV per atom in nine of ten, but about one magnetic run in fifty ended in another state."}, "notes": ["The moments are spins alone, and a site's is that within a sphere whose radius is about 0.4 of its atom's shortest bond.", "A label such as Cu1 counts that element's sites, in the structure's order.", "In our tests on ten oxides and oxychlorides of divalent Cu, the gap in r²SCAN with a U missed measured ones by 0.4 eV on average, and was from 1.0 too narrow to 0.4 too wide."], "caution": "Some of these results are doubtful; see the notes after them.", "structure": {"cell": {"a": 5.313, "b": 7.931, "c": 17.456}, "sites": [["Li", "4a", 0.2396, 0.1317, 0.4524], ["Cu", "4a", 0.0368, 0.8253, 0.1566], ["Cu", "4a", 0.0555, 0.1605, 0.0189], ["H", "4a", 0.0503, 0.1361, 0.1788], ["H", "4a", 0.1106, 0.1626, 0.7595], ["B", "4a", 0.2188, 0.4145, 0.7653], ["P", "4a", 0.0621, 0.4934, 0.9078], ["P", "4a", 0.2444, 0.5388, 0.6195], ["O", "4a", 0.0116, 0.5183, 0.5682], ["O", "4a", 0.0234, 0.4319, 0.8237], ["O", "4a", 0.0275, 0.5418, 0.2933], ["O", "4a", 0.0677, 0.6055, 0.1073], ["O", "4a", 0.1302, 0.2896, 0.1087], ["O", "4a", 0.1497, 0.5353, 0.7046], ["O", "4a", 0.1867, 0.3502, 0.953], ["O", "4a", 0.1972, 0.0362, 0.5591], ["O", "4a", 0.2258, 0.2428, 0.7357], ["O", "4a", 0.2346, 0.6486, 0.9078]], "relaxed_in": "r²SCAN+U (U = 3 eV on Cu)", "starting_structure": "a measured one from the Crystallography Open Database"}, "values": {"magnetic_order": "antiferromagnetic", "kind_of_order_is_decided_in_this_method": false, "net_moment_μB_per_formula_unit": 0.0, "site_moments_μB": {"Cu1": [0.75, -0.75], "Cu2": [0.74, -0.74], "O1": [0.05, -0.05], "O4": [0.05, -0.05], "O5": [0.04, -0.04], "O10": [0.05, -0.05]}, "list_of_orders": [{"order": "the ground state's order (spins opposed in all of the Cu2–Cu2 pairs at 3.08 Å, all of the Cu1–Cu2 pairs at 3.59 Å, none of the Cu1–Cu1 pairs at 5.15 Å, half of the Cu1–Cu2 pairs at 5.80 Å and all at 5.83 Å)", "energy_meV_per_magnetic_atom": -2.8}, {"order": "spins opposed in all of the Cu2–Cu2 pairs at 3.08 Å, all of the Cu1–Cu2 pairs at 3.59 Å, all of the Cu1–Cu1 pairs at 5.15 Å, half of the Cu1–Cu2 pairs at 5.80 Å and none at 5.83 Å", "energy_meV_per_magnetic_atom": -2.6}, {"order": "spins opposed in all of the Cu2–Cu2 pairs at 3.08 Å, 3/4 of the Cu1–Cu2 pairs at 3.59 Å, half of the Cu1–Cu1 pairs at 5.15 Å, half of the Cu1–Cu2 pairs at 5.80 Å and 3/4 at 5.83 Å", "energy_meV_per_magnetic_atom": -2.4}, {"order": "parallel spins", "energy_meV_per_magnetic_atom": 0}]}, "ground_state": {"method": "r²SCAN+U", "program": "dft", "energy_above_hull_meV_per_atom": 0}, "notes_on_the_results": {"notes": ["By their coarse meshes of k-points, the list's energies can be several meV off.", "The magnetic order is undecided, since the lowest states are too close to rank with confidence. One of them has a net moment of 0.5 μB per formula unit, and the values are for another. Spins are opposed in all of the Cu2–Cu2 pairs at 3.08 Å and in all of the Cu1–Cu2 pairs at 3.59 Å. The spins form alternating (010) layers, 1.3 to 2.7 Å apart.", "This is the lowest state found from 43 collinear starts. The list's distances and energies, per Cu, are from rougher runs with fewer k-points, on the structure relaxed from parallel spins. With the full k-points, and relaxed only where that promised a gain, this state lies 2.8 meV per Cu below parallel spins. Relaxing this order promised next to no gain, so its structure is the one to which the parallel start relaxed. The gap depends on the order: in r²SCAN+U and on the same k-points, another state, with a net moment of 0.5 μB per formula unit, has a gap that is 0.09 eV narrower. The list leaves out further states, from −2.4 up.", "The electrons with a U may settle in several states, and this is the lowest that a search found in this cell."]}}